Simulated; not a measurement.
{"formula": "C6H16Cl4CoN2", "space_group": "C2/c", "property": "Bader charges", "method": {"name": "r²SCAN+rVV10, with Bader's analysis of the density", "program": "our DFT code", "known_error": "In our tests on over 100 crystals, our DFT code's and VASP's mean charges of an element differed by 0.01 e in the median, and by about 0.3 e at most, in perchlorates, where our DFT code's match a calculation with all the electrons."}, "notes": ["Sites are numbered by element in the order of the structure's list, and are given only where an element's atoms differ by 0.05 e or more.", "A Bader charge is not an oxidation state: in a salt it's usually smaller, and in an alloy it also counts how the atoms share the space.", "Our own script averages the atoms' charges, and gives any maximum of the density on a bond between two like atoms of a non-metal or metalloid to those atoms.", "The remaining notes are on the crystal's structure and ground state.", "Without a U, the gap in r²SCAN+rVV10 of a compound with moments on an open d shell can be several times too narrow.", "r²SCAN+rVV10 can choose the wrong magnetic order, or give one to a crystal that really has none."], "caution": "The crystal's structure or ground state is in some doubt; see the notes after the results.", "structure": {"cell": {"a": 7.554, "b": 11.671, "c": 13.8, "beta": 95.82}, "sites": [["N", "8f", 0.0761, 0.0127, 0.4105], ["H", "8f", 0.0278, 0.0106, 0.6412], ["H", "8f", 0.0486, 0.2905, 0.0706], ["H", "8f", 0.0768, 0.2259, 0.3442], ["H", "8f", 0.1517, 0.1886, 0.1535], ["H", "8f", 0.1443, 0.1416, 0.5118], ["H", "8f", 0.1488, 0.1595, 0.9282], ["H", "8f", 0.1847, 0.0335, 0.3741], ["H", "8f", 0.2464, 0.0654, 0.0206], ["Co", "4e", 0, 0.5289, 0.25], ["C", "8f", 0.0285, 0.2106, 0.1088], ["C", "8f", 0.0253, 0.1172, 0.4644], ["C", "8f", 0.1242, 0.0871, 0.9749], ["Cl", "8f", 0.0509, 0.3673, 0.6182], ["Cl", "8f", 0.2467, 0.418, 0.2769]], "relaxed_in": "r²SCAN+rVV10", "starting_structure": "a measured one from the Crystallography Open Database"}, "values": {"mean_charges_e": {"N": -1.11, "H": 0.17, "Co": 1.16, "C": 0.17, "Cl": -0.69}, "charges_of_unlike_sites_e": {"H1": 0.48, "H2": 0.05, "H3": 0.07, "H4": 0.04, "H5": 0.08, "H6": 0.1, "H7": 0.48, "H8": 0.1, "C1": -0.04, "C2": 0.3, "C3": 0.26}, "mean_basin_volumes_Å3": {"N": 10.1, "H": 5.4, "Co": 12.8, "C": 8.2, "Cl": 33.4}}, "ground_state": {"method": "r²SCAN+rVV10", "program": "our DFT code", "energy_above_hull_meV_per_atom": 73, "magnetic_order": "ferromagnetic", "kind_of_order_is_decided_in_this_method": false}, "notes_on_the_results": {"notes": ["The remaining notes are on the crystal's structure and ground state.", "The magnetic order is undecided, since the lowest states are too close to rank with confidence."]}, "run_times": {"this_property": ["Our DFT code, r²SCAN+rVV10 single point with Bader charges (58 atoms, 108 k-points, spin-polarised): 53 s on 16 vCPUs (AMD EPYC)."]}}